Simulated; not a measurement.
{"formula": "EuYbSn", "space_group": "P6_3/mmc", "property": "electric field gradients and quadrupole couplings", "method": {"name": "r²SCAN", "program": "dft", "known_error": "In our tests on 74 crystals, none a known magnet or with a U, 83 quadrupole couplings lay typically 10% from the measured ones, but small ones can be far off, and in four salts with nearly degenerate d orbitals Fe's Mössbauer splittings were mostly 1.6 to 3 times too large."}, "notes": ["The gradients are for atoms at rest. Vzz is the tensor's principal value of largest size. A coupling is the size of eQVzz/h, for the isotope's tabulated quadrupole moment Q (Stone, IAEA, INDC(NDS)-0833, 2021).", "Spin–orbit coupling is left out, which can move the gradients at and beside Eu, Yb and Sn. In our tests it moved some heavy elements' by next to nothing, and Bi's in Bi₂Se₃ by over half.", "We haven't compared a gradient at Eu with measurement, so the known error doesn't cover it.", "The gradients are those of the magnetic state, whose order, uneven filling of the orbitals or slight distortion can give a site a gradient or an asymmetry that the structure's symmetry forbids. Where it makes a site's atoms differ, the largest is given. An NQR line leaves out the hyperfine field of that order, which would split it.", "The remaining notes are on the crystal's structure and ground state.", "r²SCAN puts Eu's filled 4f levels too high, which narrows the gap of a compound of divalent Eu or closes it, and its volume can be 5% too small. r²SCAN binds trivalent Yb too weakly, by about 0.6 eV for each Yb atom beyond its usual error, and divalent YbCl₂ by 0.4, in our tests against measurement. It also puts Yb's filled 4f levels too high, which narrows the gap of a compound of divalent Yb or closes it.", "r²SCAN can choose the wrong magnetic order in a metal."], "caution": "Some of these results are doubtful; see the notes after them.", "structure": {"cell": {"a": 5.427, "c": 7.092}, "sites": [["Eu", "2a", 0, 0, 0], ["Yb", "2c", "1/3", "2/3", 0.25], ["Sn", "2d", "1/3", "2/3", 0.75]], "relaxed_in": "r²SCAN", "starting_structure": "a calculated one from the Alexandria database"}, "values": {"sites": {"Eu": {"Vzz_1e21_V_per_m2": 0.47, "asymmetry": 0.0, "Vzz_axis": "along c (towards a neighbouring Eu)", "isotope": "151Eu", "quadrupole_coupling_size_MHz": 10.2, "highest_NQR_line_MHz": 3.06}, "Yb": {"Vzz_1e21_V_per_m2": null}, "Sn": {"Vzz_1e21_V_per_m2": 5.24, "asymmetry": 0.0}}}, "ground_state": {"method": "r²SCAN", "program": "dft", "energy_above_hull_meV_per_atom": 0, "magnetic_order": "ferromagnetic"}, "notes_on_the_results": {"notes": ["In 10²¹ V/m², Vzz comes out as +6.56 (asymmetry 0.00) at Yb. That isn't given as a value, since the f shell may be partly filled, and this calculation can't be relied on for which of its orbitals are filled.", "At Sn, a coarser mesh of k-points may change the gradient by up to a quarter, or by 0.04 × 10²¹ V/m² where it is small.", "The remaining notes are on the crystal's structure and ground state.", "Spin–orbit coupling takes the ground state's density of states at the Fermi level from 0.98 to 2.96 per eV per atom. So large a change may come from a sharp peak, and is then unreliable."]}, "run_times": {"this_property": ["r²SCAN single point with electric field gradients, 2 runs (6 atoms, spin-polarised): 47 s (1,296 k-points) and 2.2 min (2,700 k-points) on 16 vCPUs (Intel Xeon)."]}}